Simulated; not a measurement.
{"formula": "CdIn2O4", "space_group": "Fd-3m", "property": "phonon spectrum", "method": {"name": "harmonic phonons by finite displacements in r²SCAN", "program": "The DFT code for the forces and phonopy 4.13 for the interpolation, with our own scripts for the force constants and sums", "known_error": "In our tests of r²SCAN on insulators without moments, the highest optical frequency at Γ, without any longitudinal shift, was typically 1.3% from the measured one (91 crystals) and the entropy at 298 K 1.2% (62), with nine in ten within about 6 and 4%, but one soft polar mode was 30% too low."}, "notes": ["The force constants are from frozen waves at 3 distinct wavevectors, on a superlattice that is at least 13 Å across.", "The LO–TO splitting is from Born charges and ε∞ found by perturbation theory with r²SCAN.", "The sums over the modes are given whether or not the crystal survives to each temperature, and leave out anharmonicity and thermal expansion.", "An instability between the calculated wavevectors could be missed, as could a weak one to a uniform strain.", "The Debye temperature is that of a Debye spectrum with the same mean frequency, and can lie far from the usual one, which rests on the sound waves.", "The dispersion's lines are in the reciprocal axes of the conventional cell, and run from Γ up to the wave that doubles the primitive cell. A point with * is interpolated, which is least sure for the lowest branches, and can make a real mode imaginary. At ζ = 0 the longitudinal modes have their shift for that direction.", "The remaining notes are on the crystal's structure and ground state.", "The gap of an oxide of Zn, Cd, In or tetravalent Sn in r²SCAN is often half the real one."], "structure": {"origin_choice": 2, "cell": {"a": 9.201}, "sites": [["Cd", "8a", 0.125, 0.125, 0.125], ["In", "16d", 0.5, 0.5, 0.5], ["O", "32e", 0.2631, 0.2631, 0.2631]], "relaxed_in": "r²SCAN", "starting_structure": "a measured one from the Crystallography Open Database"}, "values": {"has_imaginary_modes": false, "highest_frequency_cm-1": 602, "optical_frequencies_at_gamma_cm-1": [86, 86, 86, 115, 115, 115, 123, 123, 123, 162, 162, 236, 236, 236, 292, 305, 305, 305, 329, 329, 359, 359, 359, 377, 377, 377, 411, 411, 411, 465, 465, 480, 480, 480, 518, 518, 518, 586, 602], "frequencies_at_zone_boundary_cm-1": {"L": [58, 58, 82, 82, 82, 106, 113, 113, 132, 145, 145, 166, 166, 167, 195, 215, 215, 268, 312, 312, 325, 356, 356, 363, 363, 364, 392, 392, 436, 436, 436, 443, 443, 482, 483, 483, 505, 505, 543, 552, 584, 590], "X": [75, 75, 78, 78, 114, 114, 115, 115, 133, 133, 162, 162, 174, 174, 186, 186, 236, 236, 312, 312, 351, 351, 353, 353, 371, 371, 414, 414, 430, 430, 462, 462, 472, 472, 476, 476, 494, 494, 549, 549, 578, 578]}, "dispersion_cm-1": {"(ζ, 0, 0)": {"ζ = 0": [0, 0, 0, 86, 86, 86, 115, 115, 118, 123, 123, 123, 162, 162, 236, 236, 238, 292, 305, 305, 305, 329, 329, 359, 359, 377, 377, 377, 411, 411, 411, 451, 465, 465, 480, 480, 518, 518, 518, 564, 586, 602], "ζ = 1/2*": [50, 50, 85, 85, 91, 103, 107, 120, 120, 126, 134, 134, 155, 174, 220, 220, 229, 273, 307, 320, 323, 323, 362, 364, 364, 371, 371, 396, 429, 429, 432, 456, 461, 463, 478, 478, 511, 511, 528, 557, 581, 596], "ζ = 1": [75, 75, 78, 78, 114, 114, 115, 115, 133, 133, 162, 162, 174, 174, 186, 186, 236, 236, 312, 312, 351, 351, 353, 353, 371, 371, 414, 414, 430, 430, 462, 462, 472, 472, 476, 476, 494, 494, 549, 549, 578, 578]}, "(ζ, ζ, 0)": {"ζ = 0": [0, 0, 0, 86, 86, 86, 115, 115, 118, 123, 123, 123, 162, 162, 236, 236, 238, 292, 305, 305, 305, 329, 329, 359, 359, 377, 377, 377, 411, 411, 411, 451, 465, 465, 480, 480, 518, 518, 518, 564, 586, 602], "ζ = 1/2*": [52, 72, 85, 92, 93, 105, 111, 117, 122, 133, 139, 152, 161, 180, 207, 211, 220, 264, 314, 324, 325, 336, 357, 360, 364, 373, 395, 400, 425, 425, 442, 450, 459, 475, 477, 485, 505, 506, 535, 560, 577, 591], "ζ = 1": [75, 75, 78, 78, 114, 114, 115, 115, 133, 133, 162, 162, 174, 174, 186, 186, 236, 236, 312, 312, 351, 351, 353, 353, 371, 371, 414, 414, 430, 430, 462, 462, 472, 472, 476, 476, 494, 494, 549, 549, 578, 578]}, "(ζ, ζ, ζ)": {"ζ = 0": [0, 0, 0, 86, 86, 86, 115, 115, 118, 123, 123, 123, 162, 162, 236, 236, 238, 292, 305, 305, 305, 329, 329, 359, 359, 377, 377, 377, 411, 411, 411, 451, 465, 465, 480, 480, 518, 518, 518, 564, 586, 602], "ζ = 1/4*": [36, 36, 84, 86, 91, 91, 116, 116, 118, 124, 124, 134, 167, 167, 226, 226, 226, 280, 311, 311, 314, 340, 340, 361, 361, 371, 384, 384, 420, 420, 424, 459, 459, 465, 479, 479, 513, 513, 526, 563, 583, 598], "ζ = 1/2": [58, 58, 82, 82, 82, 106, 113, 113, 132, 145, 145, 166, 166, 167, 195, 215, 215, 268, 312, 312, 325, 356, 356, 363, 363, 364, 392, 392, 436, 436, 436, 443, 443, 482, 483, 483, 505, 505, 543, 552, 584, 590]}}, "density_of_states": {"bin_width_cm-1": 40, "percent_of_modes": [0, 4, 14, 9, 7, 5, 2, 4, 9, 9, 8, 10, 8, 4, 5, 0]}, "mean_frequency_cm-1": 309, "mean_frequency_by_element_cm-1": {"Cd": 127, "In": 175, "O": 421}, "debye_temperature_of_the_mean_frequency_K": 593, "widest_gap_cm-1": 13, "branch_groups": [{"branches": 18, "range_cm-1": [0, 292], "kinetic_energy_percent": {"In": 61, "Cd": 33}}, {"branches": 22, "range_cm-1": [305, 564], "kinetic_energy_percent": {"O": 95}}, {"branches": 2, "range_cm-1": [575, 602], "kinetic_energy_percent": {"O": 98}}], "zero_point_energy_meV_per_atom": 57.4, "vibrational_free_energy_meV_per_atom": {"50 K": 57, "100 K": 55, "200 K": 44, "298 K": 25, "600 K": -72, "1000 K": -256}, "vibrational_entropy_J_per_K_mol_atoms": {"50 K": 1.9, "100 K": 6.2, "200 K": 15.0, "298 K": 22.4, "600 K": 37.9, "1000 K": 50.2}, "isochoric_heat_capacity_J_per_K_mol_atoms": {"50 K": 4.0, "100 K": 9.0, "200 K": 16.5, "298 K": 20.2, "600 K": 23.6, "1000 K": 24.4}, "isochoric_specific_heat_at_298_K_J_per_g_K": 0.348, "mean_on_site_force_constant_N_per_m": {"Cd": 137, "In": 270, "O": 178}, "rms_displacement_along_one_axis_at_298_K_Å": {"Cd": 0.083, "In": 0.072, "O": 0.08}, "rms_displacement_along_one_axis_at_0_K_Å": {"Cd": 0.038, "In": 0.033, "O": 0.054}}, "ground_state": {"method": "r²SCAN", "program": "dft", "energy_above_hull_meV_per_atom": 0, "magnetic_order": "none"}, "notes_on_the_results": {"notes": ["The optical frequencies at Γ are without the shift of the longitudinal modes, which takes none above the highest.", "The zone's boundary is listed only where a wave doubles the cell. The softest mode there has 63% of its kinetic energy on In, 23% on Cd and 14% on O, and moves the atoms mostly across the wavevector."]}, "run_times": {"this_property": ["r²SCAN single point (14 atoms, 128 k-points): 10 s on 4 vCPUs (AMD EPYC).", "r²SCAN single point, 14 runs: from 10 s (14 atoms, 128 k-points) to 22 s (28 atoms, 64 k-points) on 16 vCPUs (AMD EPYC), summing to 3.9 min.", "r²SCAN DFPT permittivity and Born charges with their ground state (14 atoms, 4×4×4 k-mesh, further k-points of its own for the field's response): 53 s on 4 vCPUs (Intel Xeon Platinum 8259CL).", "phonopy, phonon spectrum and thermal properties from given force constants (14 atoms): 5 s on 4 vCPUs (Intel Xeon).", "phonopy, phonon density of states from given force constants (14 atoms): 3 s on 4 vCPUs (Intel Xeon).", "phonopy, phonon dispersion from given force constants (14 atoms): 2 s on 4 vCPUs (Intel Xeon).", "Together these used 68 vCPU-minutes."]}}